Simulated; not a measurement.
{"formula": "Ni2TiO4", "space_group": "Fd-3m", "property": "phonon spectrum", "method": {"name": "harmonic phonons by finite displacements in r²SCAN+U", "program": "The DFT code for the forces and phonopy 4.13 for the interpolation, with our own scripts for the force constants and sums", "known_error": "In our tests of r²SCAN on magnetic insulators, mostly with a U, the highest optical frequency at Γ, without any longitudinal shift, was typically 1% from the measured one and at worst 35% (17 crystals), and the entropy, which lacks the spins' part, up to 22% too low (4)."}, "notes": ["The force constants are from frozen waves at 3 distinct wavevectors, on a superlattice that is at least 11 Å across.", "The LO–TO splitting is from Born charges and ε∞ found by perturbation theory with PBEsol+U, on the crystal as relaxed in PBEsol+U, with a U of 6.2 eV on Ni, so the longitudinal modes and the highest frequency are less sure than the rest.", "The optical frequencies at Γ are without the shift of the longitudinal modes.", "The sums over the modes are given whether or not the crystal survives to each temperature, and leave out anharmonicity, thermal expansion and the spins' part.", "An instability between the calculated wavevectors could be missed, as could a weak one to a uniform strain.", "The Debye temperature is that of a Debye spectrum with the same mean frequency, and can lie far from the usual one, which rests on the sound waves.", "The dispersion's lines are in the reciprocal axes of the conventional cell, and run from Γ up to the wave that doubles the primitive cell. A point with * is interpolated, which is least sure for the lowest branches, and can make a real mode imaginary. At ζ = 0 the longitudinal modes have their shift for that direction.", "The remaining notes are on the crystal's structure and ground state.", "In our tests on oxides of divalent Mn or Ni, the gap in r²SCAN with a U was mostly too narrow, by up to 1.8 eV.", "r²SCAN+U can choose the wrong magnetic order, or give one to a crystal that really has none."], "structure": {"origin_choice": 2, "cell": {"a": 8.352}, "sites": [["Ni", "16c", 0, 0, 0], ["Ti", "8b", 0.375, 0.375, 0.375], ["O", "32e", 0.2477, 0.2477, 0.2477]], "relaxed_in": "r²SCAN+U (U = 2.4 eV on Ni and 1.4 eV on Ti)", "starting_structure": "a calculated one from the Alexandria database"}, "values": {"has_imaginary_modes": false, "highest_frequency_cm-1": 794, "optical_frequencies_at_gamma_cm-1": [163, 163, 163, 197, 197, 197, 217, 217, 217, 230, 230, 293, 293, 293, 319, 319, 319, 324, 324, 325, 369, 369, 369, 377, 377, 377, 460, 460, 489, 489, 489, 615, 615, 615, 633, 633, 633, 734, 766], "highest_longitudinal_frequency_at_gamma_cm-1": 779, "frequencies_at_zone_boundary_cm-1": {"L": [113, 113, 126, 126, 153, 190, 190, 201, 210, 210, 225, 229, 266, 266, 276, 296, 296, 313, 315, 315, 336, 346, 360, 360, 370, 370, 381, 381, 418, 450, 450, 455, 455, 489, 623, 623, 633, 633, 659, 719, 752, 794], "X": [137, 137, 140, 140, 183, 183, 203, 203, 205, 205, 216, 216, 263, 263, 277, 277, 307, 307, 315, 315, 354, 354, 371, 371, 380, 380, 409, 409, 418, 418, 435, 435, 435, 435, 611, 611, 650, 650, 726, 726, 752, 752]}, "dispersion_cm-1": {"(ζ, 0, 0)": {"ζ = 0": [0, 0, 0, 163, 163, 163, 197, 197, 197, 217, 217, 217, 230, 230, 293, 293, 293, 319, 319, 324, 324, 325, 334, 369, 369, 377, 377, 377, 401, 460, 460, 489, 489, 489, 615, 615, 633, 633, 633, 734, 766, 779], "ζ = 1/2*": [80, 80, 141, 157, 157, 177, 187, 200, 200, 208, 208, 218, 222, 273, 303, 308, 309, 312, 312, 321, 324, 324, 348, 367, 367, 378, 378, 390, 412, 446, 448, 466, 466, 472, 620, 620, 637, 637, 669, 733, 750, 780], "ζ = 1": [137, 137, 140, 140, 183, 183, 203, 203, 205, 205, 216, 216, 263, 263, 277, 277, 307, 307, 315, 315, 354, 354, 371, 371, 380, 380, 409, 409, 418, 418, 435, 435, 435, 435, 611, 611, 650, 650, 726, 726, 752, 752]}, "(ζ, ζ, 0)": {"ζ = 0": [0, 0, 0, 163, 163, 163, 197, 197, 197, 217, 217, 217, 230, 230, 293, 293, 293, 319, 319, 324, 324, 325, 334, 369, 369, 377, 377, 377, 401, 460, 460, 489, 489, 489, 615, 615, 633, 633, 633, 734, 766, 779], "ζ = 1/2*": [99, 113, 149, 160, 164, 179, 189, 189, 193, 200, 210, 239, 258, 284, 284, 285, 298, 312, 319, 327, 334, 335, 354, 360, 368, 371, 379, 400, 427, 437, 439, 452, 465, 477, 615, 619, 627, 639, 689, 728, 743, 783], "ζ = 1": [137, 137, 140, 140, 183, 183, 203, 203, 205, 205, 216, 216, 263, 263, 277, 277, 307, 307, 315, 315, 354, 354, 371, 371, 380, 380, 409, 409, 418, 418, 435, 435, 435, 435, 611, 611, 650, 650, 726, 726, 752, 752]}, "(ζ, ζ, ζ)": {"ζ = 0": [0, 0, 0, 163, 163, 163, 197, 197, 197, 217, 217, 217, 230, 230, 293, 293, 293, 319, 319, 324, 324, 325, 334, 369, 369, 377, 377, 377, 401, 460, 460, 489, 489, 489, 615, 615, 633, 633, 633, 734, 766, 779], "ζ = 1/4*": [64, 64, 128, 157, 159, 159, 196, 196, 198, 198, 214, 222, 253, 253, 304, 307, 307, 309, 311, 311, 327, 333, 333, 368, 369, 369, 383, 383, 408, 451, 451, 477, 477, 490, 620, 620, 633, 633, 644, 730, 756, 788], "ζ = 1/2": [113, 113, 126, 126, 153, 190, 190, 201, 210, 210, 225, 229, 266, 266, 276, 296, 296, 313, 315, 315, 336, 346, 360, 360, 370, 370, 381, 381, 418, 450, 450, 455, 455, 489, 623, 623, 633, 633, 659, 719, 752, 794]}}, "density_of_states": {"bin_width_cm-1": 40, "percent_of_modes": [0, 1, 2, 7, 10, 8, 6, 12, 9, 10, 7, 8, 1, 0, 0, 8, 2, 1, 5, 2]}, "mean_frequency_cm-1": 369, "mean_frequency_by_element_cm-1": {"Ni": 228, "Ti": 363, "O": 440}, "debye_temperature_of_the_mean_frequency_K": 707, "widest_gap_cm-1": 121, "branch_groups": [{"branches": 34, "range_cm-1": [0, 490], "kinetic_energy_percent": {"O": 53, "Ni": 35, "Ti": 12}}, {"branches": 8, "range_cm-1": [611, 794], "kinetic_energy_percent": {"O": 77, "Ti": 23}}], "zero_point_energy_meV_per_atom": 68.6, "vibrational_free_energy_meV_per_atom": {"50 K": 69, "100 K": 68, "200 K": 61, "298 K": 47, "600 K": -33, "1000 K": -193}, "vibrational_entropy_J_per_K_mol_atoms": {"50 K": 0.5, "100 K": 3.1, "200 K": 10.5, "298 K": 17.2, "600 K": 32.2, "1000 K": 44.3}, "isochoric_heat_capacity_J_per_K_mol_atoms": {"50 K": 1.6, "100 K": 6.6, "200 K": 14.8, "298 K": 19.0, "600 K": 23.1, "1000 K": 24.2}, "isochoric_specific_heat_at_298_K_J_per_g_K": 0.579, "mean_on_site_force_constant_N_per_m": {"Ni": 205, "Ti": 493, "O": 209}, "rms_displacement_along_one_axis_at_298_K_Å": {"Ni": 0.064, "Ti": 0.059, "O": 0.074}, "rms_displacement_along_one_axis_at_0_K_Å": {"Ni": 0.038, "Ti": 0.037, "O": 0.054}}, "ground_state": {"method": "r²SCAN+U", "program": "dft", "energy_above_hull_meV_per_atom": 3, "magnetic_order": "ferromagnetic"}, "notes_on_the_results": {"notes": ["The zone's boundary is listed only where a wave doubles the cell. The softest mode there has 65% of its kinetic energy on Ni and 26% on O, and moves the atoms mostly across the wavevector. Ni moves furthest.", "The forces are those of its calculated ferromagnetic order at 0 K.", "The remaining notes are on the crystal's structure and ground state.", "The gap depends on the magnetic order: on the k-points of the final runs in r²SCAN+U, an order with opposed spins at +0.7 meV per Ni has a gap about 0.3 eV wider than the given order's."]}, "run_times": {"this_property": ["r²SCAN+U single point (14 atoms, 128 k-points, spin-polarised): 15 s on 4 vCPUs (AMD EPYC).", "r²SCAN+U single point, 14 runs (spin-polarised): from 19 s (14 atoms, 128 k-points) to 65 s (28 atoms, 64 k-points) on 16 vCPUs (AMD EPYC), summing to 9.1 min.", "PBEsol+U single point, 2 runs (14 atoms, spin-polarised): 9 s (4×4×4 k-mesh) and 13 s (7×7×7 k-mesh) on 4 vCPUs (AMD EPYC).", "PBEsol+U relaxation (14 atoms, 4×4×4 k-mesh, spin-polarised, 5 steps): 13 s on 4 vCPUs (AMD EPYC).", "PBEsol+U single point with band energies, 2 runs (14 atoms, 7×7×7 k-mesh, spin-polarised): 12 s (bands at 2 k-points) and 13 s (bands at 33 k-points) on 4 vCPUs (AMD EPYC).", "PBEsol+U DFPT permittivity and Born charges with their ground state (14 atoms, 4×4×4 k-mesh, 4×4×4 k-mesh for the field's response in a reduced basis, spin-polarised): 1.7 min on 4 vCPUs (AMD EPYC).", "phonopy, phonon spectrum and thermal properties from given force constants (14 atoms): 6 s on 4 vCPUs (Intel Xeon).", "phonopy, phonon density of states from given force constants (14 atoms): 3 s on 4 vCPUs (Intel Xeon).", "phonopy, phonon dispersion from given force constants (14 atoms): 2 s on 4 vCPUs (Intel Xeon).", "Together these used 2.6 vCPU-hours."]}}